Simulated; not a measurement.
{"formula": "KCd3Cl7·4H2O", "space_group": "P2_1/m", "property": "Bader charges", "method": {"name": "r²SCAN+rVV10, with Bader's analysis of the density", "program": "our DFT code", "known_error": "In our tests on over 100 crystals, our DFT code's and VASP's mean charges of an element differed by 0.01 e in the median, and by about 0.3 e at most, in perchlorates, where our DFT code's match a calculation with all the electrons."}, "notes": ["A Bader charge is not an oxidation state: in a salt it's usually smaller, and in an alloy it also counts how the atoms share the space.", "Our own script averages the atoms' charges, and gives any maximum of the density on a bond between two like atoms of a non-metal or metalloid to those atoms.", "The remaining notes are on the crystal's structure and ground state.", "The gap in r²SCAN+rVV10 is typically 20 to 30% too narrow, by our tests."], "values": {"mean_charges_e": {"K": 0.88, "Cd": 1.24, "O": -1.24, "H": 0.62, "Cl": -0.66}, "mean_basin_volumes_Å3": {"K": 20.3, "Cd": 15.6, "O": 18.3, "H": 2.1, "Cl": 29.6}}, "structure": {"cell": {"a": 6.636, "b": 15.994, "c": 6.87, "beta": 91.26}, "sites": [["K", "2e", 0.041, 0.25, 0.6704], ["Cd", "2a", 0, 0, 0], ["Cd", "4f", 0.4955, 0.0956, 0.8305], ["O", "2e", 0.4751, 0.25, 0.3407], ["O", "2e", 0.8781, 0.25, 0.3074], ["O", "4f", 0.3164, 0.1248, 0.5472], ["H", "2e", 0.4188, 0.25, 0.2093], ["H", "2e", 0.623, 0.25, 0.3249], ["H", "4f", 0.0802, 0.7024, 0.7694], ["H", "4f", 0.2735, 0.0755, 0.4737], ["H", "4f", 0.3877, 0.1621, 0.4566], ["Cl", "2e", 0.6174, 0.25, 0.8481], ["Cl", "4f", 0.1778, 0.1415, 0.0333], ["Cl", "4f", 0.1751, 0.55, 0.3293], ["Cl", "4f", 0.3315, 0.5561, 0.8265]], "relaxed_in": "r²SCAN+rVV10", "starting_structure": "a measured one from the Crystallography Open Database"}, "ground_state": {"method": "r²SCAN+rVV10", "program": "our DFT code", "energy_above_hull_meV_per_atom": 0, "magnetic_order": "none"}, "run_times": {"this_property": ["Our DFT code, r²SCAN+rVV10 single point with Bader charges (46 atoms, 60 k-points): 38 s on 16 vCPUs (AMD EPYC)."]}}